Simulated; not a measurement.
{"formula": "GdAgZnP2", "space_group": "P3m1", "property": "band gap", "method": {"name": "HSE06, without phonons or spin–orbit coupling", "program": "dft", "known_error": "In our tests on 80 compounds of Cu or Ag, HSE06 missed the measured gap by 0.35 eV on average, and was usually too narrow."}, "notes": ["Whether the gap is direct is judged in the zone of the magnetic cell, which is 4 times as large as the crystal's primitive cell and folds its bands.", "HSE06 with spin–orbit coupling isn't set up here for magnets.", "The remaining notes are on the crystal's structure and ground state.", "r²SCAN can choose the wrong magnetic order, or give one to a crystal that really has none."], "values": {"band_gap_eV": 0.88, "gap_type": "indirect", "least_direct_gap_eV": 1.11, "band_gap_with_spin_orbit_eV": null}, "structure": {"cell": {"a": 4.102, "c": 6.712}, "sites": [["Gd", "1a", 0, 0, 0], ["Ag", "1b", "1/3", "2/3", 0.355], ["Zn", "1c", "2/3", "1/3", 0.6111], ["P", "1b", "1/3", "2/3", 0.7401], ["P", "1c", "2/3", "1/3", 0.2277]], "relaxed_in": "r²SCAN", "starting_structure": "a calculated one, made by putting other elements into a structure from the Materials Project or the Crystallography Open Database and relaxing it with the learned potential PET-OMat"}, "ground_state": {"method": "r²SCAN", "program": "dft", "energy_above_hull_meV_per_atom": 55, "band_gap_eV": 0.66, "magnetic_order": "antiferromagnetic"}, "run_times": {"this_property": ["HSE06 single point with band energies, 2 runs (20 atoms, 3×3×3 k-mesh, bands at 5 k-points, spin-polarised): 3.0 to 3.8 min each on 16 vCPUs (Intel Xeon).", "PBEsol+U single point, 2 runs (20 atoms, 9 k-points, spin-polarised): 18 to 23 s each on 4 vCPUs (Intel Xeon).", "PBEsol+U search for the lowest filling of the orbitals (20 atoms, 9 k-points, spin-polarised, light settings): 2.5 min on 4 vCPUs (Intel Xeon).", "Together these used 2.0 vCPU-hours."]}}